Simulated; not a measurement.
{"material": "amorphous HfTiO₄ on InGaAs₂", "family": "amorphous insulators on silicon, germanium and other cubic channels", "design": {"channel": "InGaAs2", "host": "Ti", "guest": "Hf", "share": 0.5, "nitrogen": 0}, "what": "band alignment of amorphous HfTiO₄ and InGaAs₂(001), as the mean of 10 stacks", "method": "A stack is periodic, with two abrupt interfaces on InGaAs₂(001), and has no native oxide, interlayer, hydrogen or fixed charge. Both of the channel's faces end in Ga and In. The insulator has just enough extra anions to take the electrons of the faces' cut bonds. The channel is an unstrained, ordered cell of eight atoms, and not a random alloy. The insulator was melted and quenched between the faces by the learned potential PET-MAD, with every mass set to 25 u, under restraints that keep the channel whole, its back bonds free of anions, the anions apart and the film unpolarised. Then r²SCAN relaxed it for up to about eight steps at one k-point, with the channel's inner planes held, and lined up the two sides by the potentials at their atoms. The insulator's edges are medians over 6 cells of the glass alone, which PET-MAD quenched and r²SCAN relaxed. They are from PBE0 with 1/ε∞ of exact exchange, in one snapshot of PET-MAD's zero-point and 300 K vibrations. The channel's edges are HSE06's at r²SCAN's lattice, with the valence edge raised as spin–orbit coupling raises r²SCAN's. The code is our DFT code, but for the channel's lattice and spin–orbit shift and the glass's ε∞, which are VASP's. The optical permittivity is from r²SCAN in VASP.", "check_against_measurements": {"summary": "This method failed its check, against internal photoemission from one group on 12 channels and photoemission from seven groups on silicon. Between channels, a change in the insulator's conduction edge over the channel's valence edge was 0.68 eV off (root mean square), where 0.5 was allowed and predicting no change gives 0.70. A change of insulator was 0.69 eV off for electrons, against 0.64, and 0.87 for holes, against 0.92. Without silica, both were about twice as far off as predicting no change. Against internal photoemission, the conduction edges of insulators other than silica lay 0.5 eV too low on silicon, on average, and 0.5 eV too high on germanium. Barriers for holes were 0.7 eV too high on average, and Al₂O₃'s and HfO₂'s on silicon 0.9 to 2.3 eV too high. Nine of the alloy channels weren't compared, SiGe among them. The channel's gap, which the barrier for electrons subtracts, is unchecked, as are the density, the permittivity and the bonds.", "properties": {}}, "caveats": ["The potential feels no long-range field, and it sets where the ions near the interface end up, and so the interface's dipole. Melting eight pairs again in r²SCAN moved their mean barriers by up to 0.7 eV, and the standard errors leave that out.", "A stack has a gap if r²SCAN gives it over 0.3 eV at its one k-point. The others are averaged in, and the mean is unsound if they are the majority.", "By our own rule, a cell is partly crystallised if its cations' strongest Bragg peak is over half a perfect crystal's. Glassy ones have 0.15 to 0.4 of it, and some lie between.", "The hybrid's gaps of these glasses can miss those of real films by about 2 eV either way. Silica's is 9.9 eV against a measured 8.9 (Afanas'ev and Stesmans, 2000)."], "against_photoemission": "This very pair wasn't compared. In the check's HfO₂ on InGaAs₂, the insulator's conduction edge over the channel's valence edge is within 0.1 eV of one group's measured value, and the barrier for holes is 0.55 eV above what follows from that group's gap of the insulator. This design may miss by another amount.", "percent_of_stacks_with_a_gap": 100.0, "channel_gap_ev": 0.52, "values": {"electron_barrier_ev": 1.813, "hole_barrier_ev": 2.796, "insulator_gap_ev": 5.129, "density_g_cm3": 6.182, "optical_permittivity": 4.397}, "standard_errors_of_sampling": {"electron_barrier_ev": 0.082, "hole_barrier_ev": 0.08, "insulator_gap_ev": 0.024, "density_g_cm3": 0.017, "optical_permittivity": 0.025}, "standard_deviation_between_stacks_ev": 0.245, "with_the_glass_edges_from": {"r2scan": {"electron_barrier_ev": 1.022, "hole_barrier_ev": 1.951}, "hse06": {"electron_barrier_ev": 1.541, "hole_barrier_ev": 2.626}, "dielectric_dependent_pbe0_at_rest": {"electron_barrier_ev": 1.828, "hole_barrier_ev": 2.909}}, "partly_crystallised_but_counted_with_the_rest": {"stacks": "0 of 10", "cells_of_the_glass": "0 of 6"}, "definitions": "The barrier for holes is the channel's valence edge less the insulator's, and that for electrons is the insulator's conduction edge less the channel's. By our own rule, the glass's valence edge passes over one filled level for every 20 anions, which in oxides usually puts it 0.2 to 0.7 eV under the highest, and with nitrogen can put it further. Its conduction edge passes over up to as many empty levels that are spread over fewer than ten atoms.", "run_times": ["r²SCAN and HSE06 on the channel's crystal in our DFT code (8 atoms): 279 s on 16 vCPUs (AMD EPYC).", "melt, quench and vibrations of the glass with PET-MAD, 6 runs (102 atoms): 2,140 to 2,190 s each on 4 vCPUs (AMD EPYC).", "r²SCAN relaxation of the glass in our DFT code, 6 runs (102 atoms): 198 to 529 s each on 16 vCPUs (AMD EPYC, Intel Xeon).", "levels of the glass in our DFT code, once with HSE06 and twice with dielectric-dependent PBE0, 6 runs (102 atoms): 435 to 1,007 s each on 16 vCPUs (AMD EPYC, Intel Xeon).", "melt and quench of the insulator on the channel with PET-MAD, 10 runs (238 atoms): 648 to 1,437 s each on 16 vCPUs (AMD EPYC, Intel Xeon).", "r²SCAN relaxation of the stack in our DFT code, 10 runs (238 atoms): 270 to 818 s each on 16 vCPUs (AMD EPYC, Intel Xeon)."]}